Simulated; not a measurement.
{"formula": "Na4IrO4", "space_group": "I4/m", "property": "electronic permittivity and Born charges", "method": {"name": "HSE06 perturbation theory, with the ions held, on the structure from r²SCAN, in its magnetic order", "program": "dft", "known_error": "In our tests of HSE06 on 15 magnetic insulators, beside four in which it gave no value or didn't finish, the electronic permittivity was typically 6% from the measured one, and no crystal's mean error was much over 10%, except in two compounds of Eu, whose values were 20 and 51% too high, but no tested crystal had a moment on a 4d or 5d metal."}, "notes": ["The indices and the reflectance, at normal incidence, hold well below the gap and above the vibrations, and the polarisability is by Clausius and Mossotti's relation. A single permittivity is a mean over directions, and the single index and the reflectance follow from the mean electronic permittivity. The principal indices are listed lowest first, and the birefringence is their spread.", "Tensors have x along a and y in the plane of a and b, and a Born tensor is that of the atom at its site's listed position, with a row for each direction of the field.", "The structure's stability wasn't tested in HSE06.", "The values leave out spin–orbit coupling.", "The remaining notes are on the crystal's structure and ground state.", "With spin–orbit coupling a gap in r²SCAN is usually too narrow, so it needn't be nearer the real one than the gap without.", "The magnetic orders were compared without spin–orbit coupling, which is strong on Ir, and can change which is lowest.", "r²SCAN can choose the wrong magnetic order, or give one to a crystal that really has none."], "caution": "Some of these results are doubtful; see the notes after them.", "structure": {"cell": {"a": 7.105, "c": 4.703}, "sites": [["Na", "8h", 0.1966, 0.4085, 0], ["Ir", "2a", 0, 0, 0], ["O", "8h", 0.0846, 0.7441, 0]], "relaxed_in": "r²SCAN", "starting_structure": "a calculated one from the Materials Project"}, "values": {"electronic_permittivity": 3.52, "refractive_index": 1.87, "principal_refractive_indices": [1.65, 1.978, 1.978], "birefringence": 0.328, "reflectance_below_the_gap": 0.093, "electronic_polarisability_Å3_per_formula_unit": 12.9, "electronic_permittivity_tensor": [[3.91, 0, 0], [0, 3.91, 0], [0, 0, 2.72]], "born_charges_e": [{"site": "Na", "mean": 1.12, "tensor": [[0.9, 0.11, 0], [0.15, 1.35, 0], [0, 0, 1.11]]}, {"site": "Ir", "mean": 2.63, "tensor": [[4.47, 0.07, 0], [-0.07, 4.47, 0], [0, 0, -1.05]]}, {"site": "O", "mean": -1.78, "tensor": [[-1.45, 0.7, 0], [0.7, -3.05, 0], [0, 0, -0.84]]}]}, "ground_state": {"method": "r²SCAN", "program": "dft", "energy_above_hull_meV_per_atom": 0, "magnetic_order": "antiferromagnetic"}, "repeats": [{"of": "the electrons' response", "report": ["Electronic permittivity: no result. "]}], "notes_on_the_results": {"notes": ["Where the gap without exact exchange is narrow or closed, as it is here, HSE06's electronic permittivity can be far off.", "The remaining notes are on the crystal's structure and ground state.", "Learned potentials relaxed some other structures of this formula and put them higher, and DFT didn't calculate them, so one may still be lower.", "Without a U, the gap in r²SCAN of a compound with moments on an open d shell can be several times too narrow."]}, "run_times": {"this_property": ["HSE06 single point (18 atoms, 45 k-points, spin-polarised): 20 s on 16 vCPUs (AMD EPYC).", "HSE06 DFPT permittivity and Born charges with their ground state (18 atoms, 45 k-points, further k-points of its own for the field's response, spin-polarised): 3.3 min on 32 vCPUs (Intel Xeon).", "Together these used 1.9 vCPU-hours."]}}